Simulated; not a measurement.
{"formula": "NiIrSn4", "space_group": "P4/mmm", "property": "plasma frequency and Fermi velocity", "method": {"name": "r²SCAN", "program": "The DFT code and BoltzTraP2 26.3.1", "known_error": "In our tests on 28 metals, its plasma frequencies missed the measured ones by 13% in the median and were mostly too high, most of all in the magnets Fe and FeSn, at 1.7 and 2.6 times the measured."}, "notes": ["BoltzTraP2 interpolated the bands from 990 irreducible k-points. The sums over the Fermi surface are at 300 K, without spin–orbit coupling. The plasma frequency is Drude's, unscreened. All electrons are taken to have one mean free path λ, which isn't calculated. Correlations that make electrons heavier are left out.", "The remaining notes are on the crystal's structure and ground state.", "r²SCAN puts grey tin, the reference for Sn, about 0.1 eV per atom too far below white tin, the metal (against the real difference in Mehl et al., arXiv:2010.07168). So a metal's formation energy can be about 0.1 eV too high for each Sn atom, as our fit to measured intermetallics also finds, with a wide scatter. That changes its energy above the hull only where elemental Sn is a competing phase."], "values": {"plasma_frequency_eV": 5.05, "rms_fermi_velocity_1e5_m_per_s": 8.48, "resistivity_times_mean_free_path_1e-16_ohm_m2": 17.6, "lowest_plasma_frequency_eV": 4.63, "highest_plasma_frequency_eV": 5.25, "resistivity_times_mean_free_path_along_best_axis_1e-16_ohm_m2": 16.1, "resistivity_times_mean_free_path_along_worst_axis_1e-16_ohm_m2": 21.9}, "structure": {"cell": {"a": 4.459, "c": 6.257}, "sites": [["Ni", "1a", 0, 0, 0], ["Ir", "1d", 0.5, 0.5, 0.5], ["Sn", "4i", 0, 0.5, 0.2441]], "relaxed_in": "r²SCAN", "starting_structure": "a calculated one from the Alexandria database"}, "ground_state": {"method": "r²SCAN", "program": "dft", "energy_above_hull_meV_per_atom": 1, "magnetic_order": "none"}, "notes_on_the_results": {"notes": ["The plasma frequency is 5.25 eV in the ab plane and 4.63 along c, with a root mean square of 5.05. On their own k-mesh, these sums have 0.28 states per eV and atom at the Fermi level.", "The resistivity times λ is 16.1 × 10⁻¹⁶ Ω m² in the ab plane and 21.9 along c, with a harmonic mean of 17.6."]}, "run_times": {"this_property": ["r²SCAN single point with band energies, 2 runs (6 atoms, 392 k-points): 12 s (bands at 72 k-points) and 14 s (bands at 168 k-points) on 4 vCPUs (AMD EPYC).", "r²SCAN single point with band energies, 5 runs (6 atoms, 392 k-points): from 7 s (bands at 396 k-points) to 13 s (bands at 990 k-points) on 16 vCPUs (AMD EPYC), summing to 44 s.", "BoltzTraP2, band interpolation and Boltzmann transport, 4 runs (6 atoms, 5 bands): from 10 s (72 irreducible k-points) to 18 s (990 irreducible k-points) on 4 vCPUs (Intel Xeon), summing to 49 s.", "Together these used 17 vCPU-minutes."]}}